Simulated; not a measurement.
{"formula": "Cd2SiAs4", "space_group": "Pnma", "property": "point defect", "of": {"defect": "Te on As's site", "site": ["As", "4c", 0.1049, 0.25, 0.9625]}, "method": {"name": "HSE06 supercell at one k-point, with the atoms held where r²SCAN left them after a search in PBEsol, and corrected for its size", "program": "VASP 6.6.1, with our DFT code for the band gap and the permittivities, and pydefect 0.10.1 for the correction"}, "notes": ["Charges from +1 to −1 were calculated, in a supercell of 56 atoms whose images lie 10.4 Å apart. There, at one mean-value k-point, away from Γ, VASP relaxed twelve defect structures with PBEsol, and then, with r²SCAN, the best at each charge that the defect held. A relaxation stops, often at its first step in the second functional, once it is predicted to gain under 4 meV more in the first or 8 meV in the second, and that gain is counted. One that runs out of steps may have up to 50 meV left. The size correction (after Kumagai and Oba) uses a static permittivity of 15.3 to 17.7 by axis. Of three sites it is on the one that is lowest at a charge of +1, by 0.25 and 0.49 eV in PBEsol. Its other charges were started only there, and on another site its levels may differ.", "Only the nearest neighbours are listed, so longer bonds may be left out.", "A shallow level's depth isn't the hybrid's own, since the model takes its mass and permittivity from the study in r²SCAN."], "caution": "Some of these results are doubtful; see the notes after them.", "values": {"host_band_gap_eV": 0.77, "stable_charges": [1, 0], "further_charges_may_be_stable": true, "transition_levels": [{"charges": "+1/0", "above_valence_band_eV": 0.76, "below_conduction_band_eV": 0.02, "kind": "shallow donor"}]}, "structure": {"cell": {"a": 7.279, "b": 7.362, "c": 12.652}, "sites": [["Cd", "8d", 0.0986, 0.0158, 0.13], ["Si", "4c", 0.4187, 0.25, 0.9195], ["As", "4c", 0.1049, 0.25, 0.9625], ["As", "4c", 0.1099, 0.25, 0.4264], ["As", "8d", 0.0389, -0.005, 0.673]], "relaxed_in": "r²SCAN", "starting_structure": "a guess, made by putting other elements into another crystal's structure, and relaxing or resizing it with learned potentials"}, "ground_state": {"method": "r²SCAN", "program": "our DFT code", "energy_above_hull_meV_per_atom": 6, "magnetic_order": "none"}, "notes_on_the_results": {"notes": ["VASP then ran HSE06 on two of the defect's structures and on the perfect cell, with the atoms held. Those are the states that were stable in r²SCAN or might become so, and the hybrid hasn't tested any other charge. The valence-band top is the perfect cell's highest level, moved by r²SCAN's step from its k-point to the true top, and the gap of 0.8 eV is HSE06's by our DFT code.", "As the Fermi level rises through the gap, the defect's charge goes from +1 to 0. (+1/0) is shallow: no deeper state of its electron was found, and a hydrogen-like model with a calculated band mass of 0.32 free-electron masses binds it by roughly 0.016 eV. No negative state was found to be stable in the gap.", "Counting from the valence-band top, the study from r²SCAN's energies, in the same gap, has (+1/0) shallow, about 0.016 eV from the conduction-band bottom by a hydrogen-like model.", "At a charge of +1, it has 1 Si at 2.56 Å and 4 Cd at 2.93 to 2.95 Å, where As had 1 Si at 2.35 Å and 4 Cd at 2.73 Å.", "In HSE06 some of the charge is in a band at a charge of 0, so that state is left out.", "At a charge of −1 the extra electrons spread widely from each of the search's usual starting structures that settled in PBEsol, whose conduction band lies too low. So four distorted starting structures were relaxed again at a k-point where that band lies 0.40 eV higher. None gave a settled structure with those electrons localised in the gap. A DX centre isn't ruled out.", "These further numbers aren't settled. A state at a charge of 0 isn't counted, since some of the charge is in a band. If it is counted, then by HSE06's own states, at +1 and 0, (+1/0) lies 0.02 eV below the conduction-band bottom. The energy of so spread an electron depends on the cell. At its one k-point, the perfect crystal's lowest empty level lies 0.24 eV above the conduction-band bottom, and the electron gains up to 0.10 eV by exchange with itself.", "The remaining notes are on the crystal's structure and ground state.", "At its size, the gap in r²SCAN is typically 20 to 40% too narrow, by our tests, and can be under half the real one."], "on_the_method": {"known_error": "Twenty donors' levels were 0.13 eV from measured ones on average, but the eight deeper than 0.1 eV were 0.3 off and the worst 1.2."}}, "run_times": {"this_property": ["Our DFT code, r²SCAN single point (28 atoms, 18 k-points): 19 s on 4 vCPUs (Intel Xeon).", "Our DFT code, HSE06 single point with band energies (28 atoms, 24 k-points, bands at 4 k-points): 5.4 min on 32 vCPUs (Intel Xeon).", "Our DFT code, r²SCAN single point with band energies (28 atoms, 32 k-points, bands at 4 k-points): 17 s on 16 vCPUs (Intel Xeon).", "Our DFT code, r²SCAN DFPT Γ-point phonons, permittivity and Born charges with their ground state (28 atoms, 36 k-points, 144-point k-mesh for the density and further k-points of its own for the field's response): 10 min on 16 vCPUs (Intel Xeon).", "pydefect, finite-size charge corrections, 12 runs: 2 to 3 s each on 4 vCPUs (AMD EPYC), summing to 31 s.", "Its runs, timed or not, include those on the perfect crystal, and the semilocal search for the defect's structures."]}}